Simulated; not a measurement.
{"formula": "Y8CoZn2", "space_group": "C2/m", "property": "orbital make-up of the electronic states", "method": {"name": "r²SCAN, with Löwdin's projections of the states", "program": "our DFT code", "known_error": "In our tests on 61 crystals, our DFT code and VASP agreed within 0.05 eV on a centre and 1 point on a share nine times in ten, but another choice of orbitals often changes a share by 10 to 60% of itself, and typically moves a centre by 0.1 eV, or by 0.3 for an early metal's d and 0.7 for a metal's p."}, "notes": ["Our DFT code projects the states on free atoms' orbitals, made orthogonal by Löwdin's method, and our own script averages over energy, so counts and shares are approximate.", "A shell's centre is the mean energy of the middle 80% of its filled states, over all its element's atoms, and its marks are the means around their 10% and 90% points. Its count includes its share of the bonds, so a formally empty shell has one too.", "In our tests against measurement (in arXiv:1505.05245 and arXiv:2007.11150), r²SCAN put the d states of Zn and Cd 1.6 to 3.2 eV too high.", "Energies are from the Fermi level, and states are counted down to −12 eV, or −17 for Y 4d and Zn 3d. A shell may have gaps between its marks, so its centre is a mean and needn't be a level. Weight in a distant band can pull a mark far out, and the centre too.", "Densities of states are of both spins, and are converged to about 5%, except beside narrow peaks and in dips. Those at the Fermi level are averaged over about 0.1 eV, so beside a steep edge they take in its tail.", "The rest of the states lies in shells that aren't named, such as most elements' outer s, or in no orbital, as between the atoms. Most metals' empty p shells aren't projected on, so their neighbours' counts and shares take in part of that weight.", "The d shell of Y is wide enough to take in part of the neighbours' states, so its weight in the filled states and at the Fermi level can be too high.", "The remaining notes are on the crystal's structure and ground state.", "r²SCAN puts the magnetic metals Cr, Fe and Co too low in energy beside many of their compounds, so one that has been made can seem unstable, most of all where that element is among its competing phases.", "r²SCAN can give a metal moments that are too large, or that the real one lacks, and can choose the wrong order."], "structure": {"cell": {"a": 17.688, "b": 5.159, "c": 6.756, "beta": 107.89}, "sites": [["Y", "4i", 0.0895, 0, 0.4408], ["Y", "4i", 0.1625, 0, 0.9721], ["Y", "4i", 0.3014, 0, 0.6825], ["Y", "4i", 0.4724, 0, 0.2082], ["Co", "2a", 0, 0, 0], ["Zn", "4i", 0.317, 0, 0.2771]], "relaxed_in": "r²SCAN", "starting_structure": "a calculated one from the Alexandria database"}, "values": {"filled_shells": {"Y 4d": {"electrons_per_atom": 2.2, "centre_eV": -1.27, "lower_mark_eV": -3.2, "upper_mark_eV": -0.3}, "Co 3d": {"electrons_per_atom": 7.8, "centre_eV": -1.96, "lower_mark_eV": -3.0, "upper_mark_eV": -1.0}, "Zn 3d": {"electrons_per_atom": 9.9, "centre_eV": -7.23, "lower_mark_eV": -7.3, "upper_mark_eV": -7.2}}, "states_at_the_fermi_level_per_eV_per_atom": 0.51, "mean_states_per_eV_per_atom_in_ranges_from_the_fermi_level": {"−1.5 to 0 eV": 1.07, "−0.3 to 0 eV": 0.61, "0 to 0.3 eV": 0.57, "0 to 1.5 eV": 1.11}, "shares_at_the_fermi_level_percent": {"Y 4d": 78, "Co 3d": 4, "the rest": 17}, "states_at_the_fermi_level_per_eV_per_atom_of_its_element": {"Y 4d": 0.55, "Co 3d": 0.25, "Zn 3d": 0.008}}, "ground_state": {"method": "r²SCAN", "program": "our DFT code", "energy_above_hull_meV_per_atom": 36, "magnetic_order": "antiferromagnetic"}, "notes_on_the_results": {"notes": ["Within 1.5 eV of the Fermi level the density of states, per eV and atom and averaged over about 0.1 eV, is highest (1.54) at −1.20 eV. It stays above half of that from −1.48 to −0.28 eV. Within 1.5 eV of the Fermi level it is lowest (0.51) at +0.05 eV."]}, "run_times": {"this_property": ["Our DFT code, r²SCAN single point with density of states (22 atoms, 126 k-points, 520-point k-mesh for the density of states, spin-polarised): 8.5 min on 16 vCPUs (AMD EPYC)."]}}